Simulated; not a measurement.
{"formula": "Na2Pb3Cl8", "space_group": "C2/m", "property": "Bader charges", "method": {"name": "r²SCAN+rVV10, with Bader's analysis of the density", "program": "our DFT code", "known_error": "In our tests on over 100 crystals, our DFT code's and VASP's mean charges of an element differed by 0.01 e in the median, and by about 0.3 e at most, in perchlorates, where our DFT code's match a calculation with all the electrons."}, "notes": ["A Bader charge is not an oxidation state: in a salt it's usually smaller, and in an alloy it also counts how the atoms share the space.", "Our own script averages the atoms' charges, and gives any maximum of the density on a bond between two like atoms of a non-metal or metalloid to those atoms.", "The values leave out spin–orbit coupling.", "The remaining notes are on the crystal's structure and ground state.", "Without spin–orbit coupling, the gap in r²SCAN+rVV10 of a halide of Tl or Pb is typically about 10% too narrow.", "With spin–orbit coupling a gap in r²SCAN+rVV10 is usually too narrow, so it needn't be nearer the real one than the gap without."], "caution": "The crystal's structure or ground state is in some doubt; see the notes after the results.", "structure": {"cell": {"a": 12.776, "b": 8.362, "c": 7.131, "beta": 91.79}, "sites": [["Na", "4i", 0.2843, 0, 0.9933], ["Pb", "2a", 0, 0, 0], ["Pb", "4h", 0, 0.2524, 0.5], ["Cl", "4i", 0.1357, 0, 0.3271], ["Cl", "4i", 0.3875, 0, 0.664], ["Cl", "8j", 0.136, 0.231, 0.8343]], "relaxed_in": "r²SCAN+rVV10", "starting_structure": "a calculated one from the Alexandria database"}, "values": {"mean_charges_e": {"Na": 0.89, "Pb": 1.31, "Cl": -0.71}, "mean_basin_volumes_Å3": {"Na": 9.7, "Pb": 24.1, "Cl": 35.3}}, "ground_state": {"method": "r²SCAN+rVV10", "program": "our DFT code", "energy_above_hull_meV_per_atom": 86, "magnetic_order": "none"}, "notes_on_the_results": {"notes": ["The remaining notes are on the crystal's structure and ground state.", "The crystal's relaxation moved far from the starting structure."]}, "run_times": {"this_property": ["Our DFT code, r²SCAN+rVV10 single point with Bader charges (13 atoms, 135 k-points): 15 s on 16 vCPUs (Intel Xeon)."]}}